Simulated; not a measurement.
{"formula": "ZnS", "space_group": "P6_3mc", "property": "point defect", "of": {"defect": "P on S's site", "site": ["S", "2b", "1/3", "2/3", 0.2916]}, "method": {"name": "r²SCAN supercell at one k-point, searched from several starting structures in PBEsol, corrected for its size, and set against HSE06's band edges, with the energies of the states that are stable or nearly so from a larger supercell of 192 atoms", "program": "VASP 6.6.1, with our DFT code for the band edges and the permittivity, and pydefect 0.10.1 for the correction", "known_error": "Twenty-four acceptors' levels were 0.26 eV from measured ones on average, and mostly too deep, and localised holes were up to 0.8 eV too deep; formation energies were 0.5 eV off for Schottky and Frenkel pairs, nearly all in halides, and a like calculation of neutral oxygen vacancies was 0.8 eV off; those tests had no larger supercell, with which 21 acceptors' error fell from 0.22 to 0.16 eV."}, "notes": ["The remaining notes are on the crystal's structure and ground state.", "The gap in r²SCAN is typically 20 to 30% too narrow, by our tests."], "caution": "Some of these results are doubtful; see the notes after them.", "values": {"host_band_gap_eV": 3.39, "stable_charges": null, "transition_levels": [{"charges": "+2/+1", "above_valence_band_eV": null, "below_conduction_band_eV": null}, {"charges": "+1/0", "above_valence_band_eV": null, "below_conduction_band_eV": null}, {"charges": "0/-1", "above_valence_band_eV": 1.0, "below_conduction_band_eV": 2.4, "kind": "hole localised at the defect"}], "formation_energy_with_fermi_level_at_valence_band_top_eV": {"+2": null, "+1": 1.05, "0": 1.3, "-1": 2.3}, "formation_energy_with_fermi_level_in_mid_gap_eV": 0.6, "growth_for_these_energies": {"favours_the_defect": "most", "chemical_potentials_from_elements_at_0_K_eV": {"P": -0.4, "S": -1.77}, "in_equilibrium_with": ["solid ZnP₂ from the Materials Project", "solid Zn₃P₂ from the Materials Project"]}, "unpaired_electrons": {"+2": 1, "+1": 0, "0": 1, "-1": 0}}, "measured": ["Measured on ZnS (phase not stated): defect level above the valence band 550 meV (for P, acceptor).", "Measured on ZnS (phase not stated): defect level above the valence band 550 meV, or 0.55 eV (for P, acceptor)."], "structure": {"cell": {"a": 3.81, "c": 18.689}, "sites": [["Zn", "2a", 0, 0, 0], ["Zn", "2b", "1/3", "2/3", 0.1668], ["Zn", "2b", "1/3", "2/3", 0.8332], ["S", "2a", 0, 0, 0.1251], ["S", "2b", "1/3", "2/3", 0.2916], ["S", "2b", "1/3", "2/3", 0.9581]], "relaxed_in": "r²SCAN", "starting_structure": "a calculated one from the Materials Project"}, "ground_state": {"method": "r²SCAN", "program": "our DFT code", "energy_above_hull_meV_per_atom": 0, "magnetic_order": "none"}, "notes_on_the_results": {"notes": ["Charges from +3 to −1 were calculated, in a supercell of 84 atoms whose images lie 10.1 Å apart. There, at one mean-value k-point, away from Γ, VASP relaxed 68 defect structures with PBEsol, and then, with r²SCAN, the best at each charge that the defect held. A relaxation stops, often at its first step in the second functional, once it is predicted to gain under 4 meV more in the first or 8 meV in the second, and that gain is counted. One that runs out of steps may have up to 50 meV left. The size correction (after Kumagai and Oba) uses a static permittivity of 8.4 to 8.6 by axis. Each of three sites of S had its own search through the charges. The numbers here are for the site S2, on which the defect costs least in r²SCAN, to within 0.05 eV, at a charge of 0.", "Aligned by the mean electrostatic potential, HSE06's valence-band top lies 0.46 eV below r²SCAN's, and its conduction-band bottom 0.20 eV above r²SCAN's, whose gap is 2.73 eV with the supercell's settings. Unless it is said below, a deep level stays put while those edges move, so its depth changes by that edge's shift.", "With r²SCAN, VASP also relaxed the states that are stable or nearly so in a larger supercell, of 192 atoms whose images lie 15.2 Å apart, and corrected them likewise. That changed their energies by +0.16 eV at +2, +0.11 eV at +1, +0.03 eV at 0, +0.07 eV at 0 with the hole trapped and −0.01 eV at −1. The results include those changes, while the structures, the relaxation that follows a capture and any other state's energy are the first cell's. Counting from the valence-band top, the first cell alone gave (+2/+1) at 0.16 eV; (+1/0) unsettled at 0.29 eV; (0/−1) at 1.08 eV. Not all of that is settled.", "The level (+1/0) isn't settled, since if the localised hole comes out too deep, it comes out too near the valence band. The crossing (+1/−1) doesn't depend on that, and lies 0.62 eV above the valence-band top. At the level (0/−1) the hole is localised on and around one P (one with 4 Zn neighbours). Its energy is taken from the orbital that it empties, in the distorted cell with that orbital filled, since r²SCAN would spread it out, and moves with the valence-band top from r²SCAN to HSE06.", "At a charge of −1, it has 4 Zn at 2.27 Å, where S had 4 Zn at 2.33 Å. At a charge of +1, it has 1 S at 2.23 Å and 3 Zn at 2.26 to 2.33 Å, where S had 4 Zn at 2.33 Å (of which 1 Zn is now 3.67 Å away), and lies 0.8 Å off the site, and one S atom has moved 0.9 Å towards the defect's site. At a charge of +2, with one unpaired electron and 32% of the atoms' spin on one P, it has 1 S at 2.15 Å and 3 Zn at 2.34 to 2.43 Å, where S had 4 Zn at 2.33 Å (of which 1 Zn is now 3.86 Å away), and lies 0.9 Å off the site, and one S atom has moved 0.8 Å towards the defect's site. At a charge of 0 the defect has the localised hole. 31% of its orbital is on one P, with 20% in all on two Zn and 15% in all on two S nearby. The P's 4 bonds to Zn, of 2.27 Å, lengthen by between 0.03 and 0.14 Å.", "At a charge of +3 it or the atoms near it can rearrange, but the best such structure that was found seems to miss being stable by 0.70 eV (which isn't settled) where it comes nearest: it has 1 S at 2.17 Å and 3 Zn at 2.31 to 2.43 Å, where S had 4 Zn at 2.33 Å (of which 1 Zn is now 3.59 Å away), and lies 0.9 Å off the site, and one S atom has moved 0.9 Å towards the defect's site.", "The following capture's numbers are only for information, and aren't settled, since the carrier is loosely trapped, and in GaN such a one's emission came out 0.8 eV too low. At a charge of 0 the defect can capture an electron from the conduction-band bottom, which frees 2.40 eV. The atoms then move, by 2.3 amu^½ Å in mass-weighted distance, and give 0.39 eV to phonons, so the emission peaks at 2.00 eV. Of that relaxation, 0.10 eV is the correction for the cell's size, mostly for the ions' polarisation beyond it. The motion and its forces are only those within the cell. By the forces that set off that motion, the phonons' mean energy is 32 meV, and so the Huang–Rhys factor is 12. That makes the band 0.27 eV wide at half its height in the cold, and 0.36 eV at 300 K. The two states' parabolas cross 2.5 eV up, which is the classical barrier to capture without light. Any error in HSE06's gap passes into these energies.", "The levels on the other sites are only for information, and are from r²SCAN's energies in the first supercell, counted from HSE06's valence-band top. On S3 it costs as much in mid-gap, and has (+2/+1) at 0.17 eV; (+1/0) unsettled at 0.26 eV; (0/−1) at 1.09 eV. On S1 it costs 0.02 eV more in mid-gap, and has (+2/+1) at 0.19 eV; (+1/0) unsettled at 0.24 eV; (0/−1) at 1.10 eV.", "This method gives each carrier all of its band edge's move from r²SCAN to HSE06, or none of it, though a carrier may really take a part. Carriers that several atoms near the defect share, or that spread widely only in the larger supercell, are given none, which may leave the calculated state too low at a charge of +2. Carriers in a wide orbital are given all of it, which raises the calculated state by 0.9 eV at a charge of +3, and may be too much. So the energy at a charge of +3 or +2 turns on that, and isn't settled. That leaves the list of stable charges and the level (+2/+1) unsettled.", "These numbers aren't settled, and are only for information. The charges that came out stable are +2, +1, 0 and −1. With the Fermi level at the valence-band top, the formation energy came out at 1.64 eV at a charge of +3 and 0.94 eV at +2. Counted from the valence-band top, the runs put the level (+2/+1) at 0.11 eV and the level (+1/0) at 0.25 eV.", "With the Fermi level less than 1.10 eV below the conduction-band bottom its energy is below zero, so it would form until it had pushed the Fermi level back.", "In GaN, two holes that spread as far over their neighbours as this one still came out about 0.2 eV too deep in the larger supercell. Only the nearest neighbours are listed, so longer bonds may be left out. An element's sites are numbered in the order in which the structure lists them. HSE06 often makes so wide a gap too narrow, by a few tenths of an eV or, in the widest, by over 2 eV, so levels may lie further from one edge or both than is given, and one just inside the true gap may be missed. The edges' error also passes into the formation energies of charged states, and of those with a shallow or localised carrier.", "Another form of this crystal is 1 meV per atom lower, so this one may be unstable to a distortion that this supercell can't hold."]}, "run_times": {"this_property": ["Our DFT code, r²SCAN single point (12 atoms, 72 k-points): 22 s on 4 vCPUs (Intel Xeon).", "Our DFT code, HSE06 single point (12 atoms, 72 k-points): 31 s on 16 vCPUs (AMD EPYC).", "Our DFT code, r²SCAN single point with band energies (12 atoms, 128 k-points, bands at 4 k-points): 31 s on 4 vCPUs (Intel Xeon).", "Our DFT code, r²SCAN DFPT Γ-point phonons, permittivity and Born charges with their ground state (12 atoms, 98 k-points, further k-points of its own for the field's response): 44 s on 16 vCPUs (AMD EPYC).", "pydefect, finite-size charge corrections, 88 runs: 2 to 4 s each on 4 vCPUs, summing to 3.2 min.", "Its runs, timed or not, include those on the perfect crystal, and any on an element, but not those behind its hull of competing phases."]}}